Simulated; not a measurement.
{"formula": "PbAlF5", "space_group": "I4/m", "property": "Bader charges", "method": {"name": "r²SCAN, with Bader's analysis of the density", "program": "our DFT code", "known_error": "In our tests on over 100 crystals, our DFT code's and VASP's mean charges of an element differed by 0.01 e in the median, and by about 0.3 e at most, in perchlorates, where our DFT code's match a calculation with all the electrons."}, "notes": ["Sites are numbered by element in the order of the structure's list, and are given only where an element's atoms differ by 0.05 e or more.", "A Bader charge is not an oxidation state: in a salt it's usually smaller, and in an alloy it also counts how the atoms share the space.", "Our own script averages the atoms' charges, and gives any maximum of the density on a bond between two like atoms of a non-metal or metalloid to those atoms.", "The values leave out spin–orbit coupling.", "The remaining notes are on the crystal's structure and ground state.", "Without spin–orbit coupling, the gap in r²SCAN of a halide of Tl or Pb is typically about 10% too narrow.", "With spin–orbit coupling a gap in r²SCAN is usually too narrow, so it needn't be nearer the real one than the gap without."], "caution": "The crystal's structure or ground state is in some doubt; see the notes after the results.", "structure": {"cell": {"a": 14.258, "c": 7.193}, "sites": [["Pb", "8h", 0.0514, 0.2239, 0], ["Pb", "8h", 0.2602, 0.4255, 0], ["Al", "4c", 0, 0.5, 0], ["Al", "4e", 0, 0, 0.252], ["Al", "8h", 0.1807, 0.6633, 0], ["F", "2a", 0, 0, 0], ["F", "2b", 0, 0, 0.5], ["F", "4d", 0, 0.5, 0.25], ["F", "8h", 0.0631, 0.3894, 0], ["F", "8h", 0.1134, 0.5528, 0], ["F", "8h", 0.2331, 0.2533, 0], ["F", "16i", 0.0468, 0.8836, 0.2463], ["F", "16i", 0.1004, 0.7084, 0.1717], ["F", "16i", 0.107, 0.2468, 0.3273]], "relaxed_in": "r²SCAN", "starting_structure": "a calculated one from the Materials Cloud three-dimensional crystals database, as copied in the data set Massive Atomic Diversity"}, "values": {"mean_charges_e": {"Pb": 1.68, "Al": 2.64, "F": -0.86}, "charges_of_unlike_sites_e": {"F1": -0.91, "F2": -0.9, "F3": -0.89, "F4": -0.84, "F5": -0.89, "F6": -0.85, "F7": -0.86, "F8": -0.85, "F9": -0.86}, "mean_basin_volumes_Å3": {"Pb": 20.6, "Al": 3.0, "F": 13.6}}, "ground_state": {"method": "r²SCAN", "program": "our DFT code", "energy_above_hull_meV_per_atom": 5, "magnetic_order": "none"}, "notes_on_the_results": {"notes": ["The remaining notes are on the crystal's structure and ground state.", "The ground state's band edges weren't searched for again with spin–orbit coupling, so its gap with that may be too wide."]}, "run_times": {"this_property": ["Our DFT code, r²SCAN single point with Bader charges (56 atoms, 81 k-points): 47 s on 16 vCPUs (Intel Xeon)."]}}